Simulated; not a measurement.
{"formula": "Ag6SiO4(SO4)", "space_group": "I4_1/amd", "property": "vacancy", "of": {"defect": "Si vacancy", "ends_as": "Ag on Si's site, 4.2 Å from a vacancy of Ag", "charge": 0}, "method": {"name": "r²SCAN supercell, relaxed in a fixed cell", "program": "dft", "known_error": "In 25 pure metals the vacancy's energy was 0.3 eV from the measured one on average and up to 1.1 eV off, and five vacancies other than O's in compounds with a gap were 0.2 to 1.1 eV too low; no alloy or metallic compound was checked, and of magnetic compounds only two oxides, whose O vacancies were 0.3 and 0.9 eV too high."}, "notes": ["Those differ slightly, which adds to the error of any difference between the runs, and can by itself fail a check.", "It is in a supercell of 64 atoms that repeats every 9.8 Å.", "In the compound the chemical potential of Si is at most its element's, and wherever it is lower, the vacancy costs less by as much.", "This functional tends to spread electrons and holes that may really be localised, with a distortion and a deep level, and no starting structure was made to localise a single one.", "Only the neutral defect was calculated, though in a crystal with a gap a charged one may cost less.", "The remaining notes are on the crystal's structure and ground state.", "r²SCAN puts Cu's and Ag's filled d levels too high, so such a compound's gap is typically 0.8 to 1.5 eV too narrow, and can close."], "structure": {"origin_choice": 2, "cell": {"a": 6.934, "c": 18.055}, "sites": [["Ag", "8e", 0, 0.25, 0.1095], ["Ag", "16f", 0.2067, 0, 0], ["Si", "4a", 0, 0.75, 0.125], ["S", "4b", 0, 0.25, 0.375], ["O", "16h", 0, 0.0543, 0.8237], ["O", "16h", 0, 0.0749, 0.4224]], "relaxed_in": "r²SCAN", "starting_structure": "a measured one from the Crystallography Open Database"}, "values": {"formation_energy_with_its_atom_put_in_its_element_eV": 11.45, "the_same_with_no_atom_moved_eV": 13.52, "element_as": "Si (space group Fd-3m)", "change_of_net_moment_muB": null}, "ground_state": {"method": "r²SCAN", "program": "dft", "energy_above_hull_meV_per_atom": 0, "magnetic_order": "none"}, "notes_on_the_results": {"notes": ["Relaxing moves the nearest atoms: 4 O by 0.20 to 0.61 Å outwards. One Ag atom moves into the empty site and leaves its own, so the defect is an antisite, 4.2 Å from a vacancy of Ag. The distances that shorten by 0.4 Å or more, to under 3.6 Å, are 2 Ag–O from 3.57 to 2.02 Å, 2 Ag–O from 5.34 to 2.25 Å, 2 Ag–Ag from 5.26 to 3.40 Å and 4 O–O from 3.66 to 3.24 Å.", "It has a moment of 3.61 μB. This cell's electrons don't divide between the spins in whole numbers, as a lone defect's would, so its moment is unsure. The crystal's gap in r²SCAN is 0.09 eV, and the vacancy leaves 0.1 electrons in the conduction band or near it, and 1.1 holes in the valence band or near it. Electrons or holes crowd the band of so small a cell, and an estimate of that, 0.07 eV, has been taken off the energy.", "A learned potential (PET-OMat) gave DFT its first guess. It also pushed the atoms around this vacancy to look for other minima, and the lowest that it reached in that way led DFT to a higher form. Four further starting structures for DFT had a new bond or two between the vacancy's anions. Those gave no clearly lower form. The potential also relaxed nearby atoms of other elements into the empty site. Only its lowest result was a further starting structure for DFT, with one Ag moved in from 4.2 Å away, though the nearest Ag lies at 3.2 Å. That led to the lowest form, in which that Ag ends 0.6 Å from the site. No run began with a new bond between the anions around the site that the Ag left, which might lower the form with the moved Ag. A form with the site still empty could persist behind a barrier, which wasn't calculated. Such a search can miss a still lower form. Also relaxed: the same site from a starting structure with bonded anions, 0.89 eV higher (its largest move is O's 0.73 Å and its shortest new contact is O–O at 1.29 Å); the same site from its first guess, 0.96 eV higher (its largest move is O's 0.33 Å); the same site from a pushed guess, 1.02 eV higher (its largest move is O's 0.83 Å, its shortest new contact is O–O at 1.44 Å and its highest filled level lies about 0.1 eV above the valence band); the same site from a starting structure with bonded anions, 1.21 eV higher; the same site from a starting structure with bonded anions, 2.00 eV higher. Part of that comparison is only on the relaxation's coarser k-points."]}, "run_times": {"this_property": ["The learned potential PET-OMat, relaxations of a supercell with a vacancy (63 atoms, 1 defect position): 77 s on 16 vCPUs (AMD EPYC).", "r²SCAN relaxation in a fixed cell, 15 runs (63 atoms, 16 k-points): from 43 s (7 steps) to 2.7 min (spin-polarised, 5 steps) on 16 vCPUs, summing to 18 min.", "r²SCAN relaxation in a fixed cell, 2 runs (16 k-points, 6 steps): 2.1 min (64 atoms) and 2.4 min (63 atoms) on 4 vCPUs (Intel Xeon).", "r²SCAN single point, 27 runs: from 42 s (32 atoms, 360 k-points) to 8.8 min (63 atoms, 180 k-points, spin-polarised) on 16 vCPUs, summing to 43 min.", "r²SCAN single point, 5 runs: from 12 s (32 atoms, 32 k-points) to 9.3 min (63 atoms, 16 k-points, spin-polarised) on 4 vCPUs, summing to 19 min.", "r²SCAN single point, 4 runs (63 atoms, 16 k-points, spin-polarised): 3.7 to 7.5 min each on 16 vCPUs, summing to 20 min.", "Together these used 24 vCPU-hours.", "Its runs, timed or not, include those on the perfect crystal, but not any shared ones behind its element's energy.", "Besides those, the learned potential PET-OMat, relaxations with an atom of another element moved into the empty site: 5 min on 16 vCPUs (AMD EPYC), for 64 vacancies at once."]}}